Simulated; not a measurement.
{"formula": "In3GaO6", "space_group": "R-3", "property": "point defect", "of": {"defect": "Ce on In's site"}, "method": {"name": "HSE06 supercell at one k-point, with the atoms held where r²SCAN left them after a search in PBEsol, and corrected for its size", "program": "VASP 6.6.1, with our DFT code for the band gap and the permittivities, and pydefect 0.10.1 for the correction", "known_error": "Levels of a 4f shell weren't checked against measurement, but in r²SCAN Eu's lay 1.1 and 2.9 eV nearer the valence band, in two crystals, than an empirical model of spectra puts them."}, "notes": ["Charges from +1 to −1 were calculated, in a supercell of 80 atoms whose images lie 10.6 Å apart. There, at one mean-value k-point, away from Γ, VASP relaxed eight defect structures with PBEsol, and then, with r²SCAN, the best at each charge that the defect held. A relaxation stops, often at its first step in the second functional, once it is predicted to gain under 4 meV more in the first or 8 meV in the second, and that gain is counted. One that runs out of steps may have up to 50 meV left. The size correction (after Kumagai and Oba) uses a static permittivity of 10.4 to 11.8 by axis.", "Only the nearest neighbours are listed, so longer bonds may be left out.", "The remaining notes are on the crystal's structure and ground state.", "The gap of an oxide of Zn, Cd, In or tetravalent Sn in r²SCAN is often half the real one."], "caution": "Some of these results are doubtful; see the notes after them.", "values": {"host_band_gap_eV": 3.0, "stable_charges": [1, 0], "further_charges_may_be_stable": true, "transition_levels": [{"charges": "+1/0", "above_valence_band_eV": null, "below_conduction_band_eV": null}]}, "structure": {"cell": {"a": 8.94, "c": 10.578}, "sites": [["In", "18f", 0.0426, 0.2667, 0.2067], ["Ga", "3a", 0, 0, 0], ["Ga", "3b", 0, 0, 0.5], ["O", "18f", 0.0241, 0.2036, 0.4026], ["O", "18f", 0.0268, 0.185, 0.883]], "relaxed_in": "r²SCAN", "starting_structure": "a calculated one from the Alexandria database"}, "ground_state": {"method": "r²SCAN", "program": "our DFT code", "energy_above_hull_meV_per_atom": 20, "magnetic_order": "none"}, "notes_on_the_results": {"notes": ["VASP then ran HSE06 on two of the defect's structures and on the perfect cell, with the atoms held. Those are the states that were stable in r²SCAN or might become so, and the hybrid hasn't tested any other charge. The valence-band top is the perfect cell's highest level, moved by r²SCAN's step from its k-point to the true top, and the gap of 3.0 eV is HSE06's by our DFT code.", "As the Fermi level rises through the gap, the defect's charge goes from +1 to 0. (+1/0) isn't settled: at a charge of 0, the study in r²SCAN, with self-interaction taken out, traps its electron, and the hybrid binds it less than that study does, and by under 0.6 eV if at all, on a structure from that study. It isn't known whether the defect can turn negative.", "Counting from the valence-band top, the study from r²SCAN's energies, in the same gap, has (+1/0) at 2.08 eV. That study's energy at a charge of 0 isn't plain r²SCAN's, whose self-interaction tends to spread a carrier. The trapped electron's energy is taken from its orbital, as calculated in the same structure without that carrier.", "At a charge of +1, it has 6 O at 2.20 to 2.31 Å, where In had 6 O at 2.13 to 2.25 Å.", "With self-interaction taken out, the study in r²SCAN traps an electron 0.91 eV from the conduction-band bottom, at a charge of 0. Methods can differ by half an eV or more on such a carrier, even on one structure.", "Where Ce has a partly filled d or f shell, its levels are less sure, since its structures and spins are r²SCAN's, and a hybrid too can misplace such a shell. Spin–orbit coupling is left out, though it is strong in the f shell of Ce. At a charge of −1 the extra electrons spread widely from each of the search's usual starting structures that settled in PBEsol, whose conduction band lies too low. So four distorted starting structures were relaxed again at a k-point where that band lies 1.37 eV higher. None gave a settled structure with those electrons localised in the gap. A DX centre isn't ruled out.", "These further numbers aren't settled. A state at a charge of 0 isn't counted, since a carrier is bound less than in r²SCAN with its self-interaction taken out. If it is counted, then by HSE06's own states, at +1 and 0, (+1/0) lies 0.12 eV below the conduction-band bottom.", "No starting structure put a second electron into the first one's distortion, so a state with two may lie lower than any here, which would deepen its level or add one.", "HSE06 often makes so wide a gap too narrow, by a few tenths of an eV or, in the widest, by over 2 eV, so levels may lie further from one edge or both than is given, and one just inside the true gap may be missed."]}, "run_times": {"this_property": ["Our DFT code, r²SCAN single point (20 atoms, 54 k-points): 14 s on 4 vCPUs (Intel Xeon).", "Our DFT code, HSE06 single point with band energies (20 atoms, 54 k-points, bands at 2 k-points): 84 s on 16 vCPUs (AMD EPYC).", "Our DFT code, r²SCAN single point with band energies (20 atoms, 81 k-points, bands at 4 k-points): 14 s on 4 vCPUs (AMD EPYC).", "Our DFT code, r²SCAN DFPT Γ-point phonons, permittivity and Born charges with their ground state (20 atoms, 54 k-points, further k-points of its own for the field's response): 79 s on 16 vCPUs (AMD EPYC).", "pydefect, finite-size charge corrections, 14 runs: 2 to 3 s each on 4 vCPUs, summing to 30 s.", "Its runs, timed or not, include those on the perfect crystal, and the semilocal search for the defect's structures."]}}